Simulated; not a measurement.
{"formula": "Ba6Rh2Pd", "space_group": "P-31m", "property": "magnetic ground state among collinear orders", "method": {"name": "r²SCAN", "program": "dft", "known_error": "On metals with no moment on V to Ni or in an f shell in our tests, it told rightly whether a magnet has a net moment or is an antiferromagnet in 4 of 7, gave moments to 7 of 18 that have no magnetic order, and made weak magnets' moments several times too large. Its competing phases and elements may have used any of our builds. Put on one zero, their energies agreed within 0.13 meV per atom in nine of ten, but about one magnetic run in fifty ended in another state."}, "notes": ["The moments are spins alone, and a site's is that within a sphere whose radius is about 0.4 of its atom's shortest bond."], "caution": "Some of these results are doubtful; see the notes after them.", "values": {"magnetic_order": "antiferromagnetic", "kind_of_order_is_decided_in_this_method": true, "net_moment_μB_per_formula_unit": 0.0, "site_moments_μB": {"Ba": [0.01, -0.01]}, "list_of_orders": [{"order": "the ground state's order (spins opposed in 2/3 of the Ba–Ba pairs at 4.23 Å and 1/3 at 4.65 Å)", "energy_meV_per_magnetic_atom": -1.8}, {"order": "parallel spins", "energy_meV_per_magnetic_atom": 0}, {"order": "spins opposed in none of the Ba–Ba pairs at 4.23 Å and all at 4.65 Å", "energy_meV_per_magnetic_atom": 0.0}, {"order": "spins opposed in 2/3 of the Ba–Ba pairs at 4.23 Å and 2/3 at 4.65 Å", "energy_meV_per_magnetic_atom": 1.2}]}, "structure": {"cell": {"a": 7.689, "c": 7.366}, "sites": [["Ba", "6k", 0.3397, 0, 0.2331], ["Rh", "2c", "1/3", "2/3", 0], ["Pd", "1b", 0, 0, 0.5]], "relaxed_in": "r²SCAN", "starting_structure": "a calculated one from the Alexandria database"}, "ground_state": {"method": "r²SCAN", "program": "dft", "energy_above_hull_meV_per_atom": null}, "notes_on_the_results": {"notes": ["By their coarse meshes of k-points, the list's energies can be several meV off.", "Spins are opposed in 2/3 of the Ba–Ba pairs at 4.23 Å and in none at 4.31 Å. Each spin is spread over several atoms or lies between them. The spin density's absolute value adds up to 0.97 μB per formula unit, and the moments within atomic spheres, without their signs, to 0.09. The state that counts as parallel spins has a net moment of 0.97 μB per formula unit. DFT often gives a metal weak moments that the real one lacks, so this one's may not be real.", "This is the lowest state found from 13 collinear starts. The list's distances and energies, per Ba, are from rougher runs with fewer k-points, on the structure relaxed from parallel spins. With the two compared states relaxed and with the full k-points, this state lies 2.6 meV per Ba below parallel spins. Most of the moment lies outside the spheres of the atoms that count as magnetic, so these energies aren't couplings between those atoms' spins. The list leaves out the starts that lost their opposed spins, or that were compared only on other k-points."]}}